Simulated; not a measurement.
{"formula": "CaAgBi", "space_group": "P6_3/mmc", "property": "Bader charges", "method": {"name": "r²SCAN+rVV10, with Bader's analysis of the density", "program": "our DFT code", "known_error": "In our tests on over 100 crystals, our DFT code's and VASP's mean charges of an element differed by 0.01 e in the median, and by about 0.3 e at most, in perchlorates, where our DFT code's match a calculation with all the electrons."}, "notes": ["A Bader charge is not an oxidation state: in a salt it's usually smaller, and in an alloy it also counts how the atoms share the space.", "Our own script averages the atoms' charges, and gives any maximum of the density on a bond between two like atoms of a non-metal or metalloid to those atoms.", "Electrons between the atoms, as in an electride, count as an atom's unless the density has a maximum there.", "The values leave out spin–orbit coupling.", "The remaining notes are on the crystal's structure and ground state.", "A real form can lie above another if it is made at high pressure or temperature. DFT can also misrank two forms, as r²SCAN puts rutile above anatase, and hcp Co above bcc."], "caution": "The crystal's structure or ground state is in some doubt; see the notes after the results.", "structure": {"cell": {"a": 4.82, "c": 7.96}, "sites": [["Ca", "2a", 0, 0, 0], ["Ag", "2c", "1/3", "2/3", 0.25], ["Bi", "2d", "1/3", "2/3", 0.75]], "relaxed_in": "r²SCAN+rVV10", "starting_structure": "a calculated one from the Materials Project"}, "values": {"mean_charges_e": {"Ca": 1.43, "Ag": -0.41, "Bi": -1.01}, "mean_basin_volumes_Å3": {"Ca": 15.4, "Ag": 25.7, "Bi": 39.0}}, "ground_state": {"method": "r²SCAN+rVV10", "program": "our DFT code", "energy_above_hull_meV_per_atom": 44, "magnetic_order": "none"}, "notes_on_the_results": {"notes": ["The remaining notes are on the crystal's structure and ground state.", "The crystal lies 44 meV per atom above another structure of this formula, one from the Materials Project in space group P6_3mc.", "The ground state's bands, in r²SCAN+rVV10, touch or overlap only slightly, and that functional can close a real gap.", "Spin–orbit coupling takes the ground state's density of states at the Fermi level from 0.04 to 0.08 per eV per atom."]}, "run_times": {"this_property": ["Our DFT code, r²SCAN+rVV10 single point with Bader charges (6 atoms, 700 k-points): 10 s on 4 vCPUs (AMD EPYC)."]}}